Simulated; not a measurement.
{"formula": "V4SiC2", "space_group": "Cmcm", "property": "surface energy and work function", "of": {"face": "(0 0 1)", "terminations": ["VSi, with V at 1.46 Å beneath it as cut", "V, with C at 0.48 Å beneath it as cut"]}, "method": {"name": "r²SCAN on a slab", "program": "dft", "known_error": "In our r²SCAN tests, work functions were 0.2 eV too low on average and up to 0.7 (37 faces of 16 crystals), and five elements' mean surface energies within 21% of measurement; compounds' are untested."}, "notes": ["The surface stress is rough: in our test on one face of a metal, it went from 0.8 to 1.9 N/m with the mesh and the thickness.", "The cut breaks 33.8 V–V (2.75 to 3.09 Å), 20.3 V–Si (2.45 to 2.78 Å) and 6.8 V–C (2.01 Å) bonds per nm², for the two new faces together.", "The slab's two sides differ, so its energy and stress are their means, and any pair of numbers is in the order of the terminations.", "The slab is bare and stoichiometric. A learned potential (PET-OMat) chose its cut and starting positions, from which r²SCAN relaxed it, with its middle held. A reconstruction may have been missed, and no other thickness was tried."], "values": {"mean_surface_energy_J_per_m2": 2.61, "work_function_eV": [4.42, 3.35], "mean_tensile_surface_stress_averaged_over_directions_N_per_m": 3.2, "outer_atoms_move_out_from_slab_middle_A": [{"V": -0.2, "Si": 0.16}, {"V": -0.08}]}, "structure": {"cell": {"a": 3.036, "b": 9.735, "c": 10.282}, "sites": [["V", "4a", 0, 0, 0], ["V", "4c", 0, 0.4183, 0.25], ["V", "8f", 0, 0.2633, 0.6079], ["Si", "4c", 0, 0.108, 0.25], ["C", "8f", 0, 0.3642, 0.0609]], "relaxed_in": "r²SCAN", "starting_structure": "a calculated one from the Alexandria database", "slab": {"atoms": 28, "thickness_A": 20.6, "surface_cell": {"a": 3.04, "b": 5.1, "gamma": 72.7}}}, "ground_state": {"method": "r²SCAN", "program": "dft", "energy_above_hull_meV_per_atom": 54, "magnetic_order": "none"}, "run_times": {"this_property": ["The learned potential PET-OMat, first guess at the structure, which DFT may not use (14 atoms): 8 s on 4 vCPUs (Intel Xeon).", "The learned potential PET-OMat, screening and relaxations of candidate slabs, 3 runs (at most 112 atoms): from 43 s (1 face) to 4.8 min (13 faces) on 16 vCPUs, summing to 6.4 min.", "r²SCAN relaxation in a fixed cell, 3 runs (cell with vacuum): from 61 s (70 atoms, 24 k-points, 6 steps) to 4.8 min (98 atoms, 16 k-points, 7 steps) on 16 vCPUs, summing to 7.0 min.", "r²SCAN single point, 3 runs: from 75 s (70 atoms, 54 k-points, cell with vacuum) to 1.9 min (14 atoms, 1,548 k-points) on 16 vCPUs, summing to 4.7 min.", "r²SCAN single point, 2 runs (14 atoms): 50 s (1,386 k-points) and 2.0 min (1,620 k-points) on 4 vCPUs.", "r²SCAN single point (28 atoms, 198 k-points, cell with vacuum): 6 s on one H100 GPU.", "Together these used 5.0 vCPU-hours and 6 s of an H100.", "These runs were for 3 cuts of its faces together."]}}